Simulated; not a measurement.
{"what": "the F 1s, Ga 2p, Hf 4f and O 1s XPS lines at a defect", "defect": "a vacancy of O", "passivant": "F", "place": "0.6 Å into the amorphous InGaZn₄O₇ from interface 1, amorphous InGaZn₄O₇ under amorphous HfO₂", "stack": "amorphous HfO₂ on amorphous InGaZn₄O₇", "model": "The clean cell has 263 atoms and is 11.0 × 11.0 Å in the plane. It repeats 14 Å of amorphous InGaZn₄O₇ and 12 Å of amorphous HfO₂, with no vacuum. The periodic stack has 14 Å of amorphous InGaZn₄O₇ and 12 Å of amorphous HfO₂, with two abrupt interfaces and no hydrogen. Both glasses were melted and quenched together, with walls to keep their cations from mixing, on the learned potential NEP89, and then annealed on the learned potential PET-MAD, while a restraint kept the layers from polarising along the normal. This one was chosen from 10 that r²SCAN relaxed, by their energies, gaps, built-in fields and odd coordinations. r²SCAN aged it by keeping whichever of 560 local disturbances lowered it, and relaxed its atoms and its period at a fixed area. It is one model of many possible local structures.", "method": "XPS binding energies by ΔSCF in VASP 6.6.1, with plane waves to 420 eV and PAW potentials, in the screened hybrid HSE06, the meta-GGA r²SCAN and the GGA PBEsol, each self-consistent. A binding energy is the total energy with one core electron taken from one atom, less the ground state's, with the atoms held. The valence electrons relax about the hole. The hole is spherical and has no spin, and the other core electrons are frozen, so there are no multiplets, spin–orbit splittings, satellites or widths. The structures were relaxed beforehand in our DFT code's HSE06. The runs have the one k-point (¼, ¼, ¼). The electron leaves the cell, and the hole's periodic images are removed by this study's own solution of Komsa and Pasquarello's model, with the layers' calculated optical permittivities. That leaves a lone hole at its nearest interface, with the thick layer on each side going on for ever, and with any layer of under 8.5 Å between them as it is. No layer has free carriers. The defect has the lowest form that a search found near its site, from starts that were built by rule or proposed by learned potentials. It's named as it was built, and its bonds show what it became. Only a few of the added and near atoms have a hole. Most near ones were picked for a bond to an added atom or for the largest change of their potential in our DFT code, so they aren't typical. Each charge has the spin that a search for lower electronic states found in our DFT code, and keeps it with the hole. Of the charges that stayed at the defect, those given are up to three that HSE06 has lowest as the Fermi level crosses the upper half of the gap of amorphous InGaZn₄O₇, with the one at its top, and the neutral one of a bare O vacancy. None under −4 was tried, and those over +4 only for some impurities and added protons. The defect's own images are removed by that model too, with static permittivities, and its cell is lined up with the clean stack at the far atoms. The PAW files are F, Ga_d, Hf_sv_GW, In_d, O and Zn. VASP's warning from BRMIX comes once, as a charged cell's run starts from neutral atoms' densities, and is harmless there. Where mixing didn't settle, a run went on by direct minimisation, and any error from FEXCP is that first try's.", "known_errors": "Against measurements, this study's HSE06 values (r²SCAN's at metals) were off on average by 0.32 eV (28.4%) in 55 shifts of atoms at interfaces or defects (with the right sign in 50 of the 51 of 0.3 eV or more), 0.33 eV (12.1%) in 16 shifts between layers (with the right sign in 16 of the 16 of 0.3 eV or more) and 0.42 eV (42% of a typical shift of 1 eV) in 38 lines counted from another element's or from a metal's Fermi level. Our marks are 25% with nine right signs in ten for each of the first two groups, and 0.5 eV for the third. By those, the first misses. Without GeO₂'s values, whose miss led us to change Ge's PAW file, the first group was 0.29 eV (26.6%) off, and the first misses. 49 more measured values have no calculated one. A measured peak's assignment to a bonding is itself often inferred, and some were measured on another shell, as Ga's and Ge's 3d. Of the shifts in the first two groups, Ga's 6 were 0.39 eV (55%) off, too small; O's 12 were 0.50 eV (32.1%) off. As a test of the frozen core, HSE06's shifts between gas molecules were set against all-electron ΔSCF in PySCF: F 1s was, on average over 9 shifts, 0.05 eV (3%) off, mostly too large; Ga 2p was, on average over 2 shifts, 0.08 eV (5%) too large; Hf 4f was, on average over 3 shifts, 0.29 eV (21%) too large; O 1s was, on average over 15 shifts, 0.02 eV (1%) off. In r²SCAN, a cell of twice the area moved six shifts in three clean stacks by up to 0.04 eV (4% of a shift of 1 eV), and a 4 × 4 mesh of k-points by up to 0.01. A shift between two layers includes this model's interface dipole. Its error can only be judged from the band offsets, which have the functional's own error too. Over this study's defects the size checks average 0.02, 0.03 and 0.07 eV at charges 0, ±1 and ±2 (about 9, 3 and 6% of the initial-state changes), though far-reaching forms have none. At ±3 and ±4, where few have one, the correction for the defect's images averages 0.4 eV (25%). No higher charge has one, so those are the least sure. ", "conventions": "A shift is positive where the binding energy is higher, and counts from a layer's mean line in the clean stack: Ga 2p and O 1s from that of the amorphous InGaZn₄O₇ and Hf 4f and O 1s from that of the amorphous HfO₂. A mean line is that of the layer's regular inner atoms, with their mean initial state and the mean screening of up to three of them. A shift's initial-state part is that of the core's Kohn–Sham level in the ground state, and its final-state part is the rest, which comes from how the hole is screened. Where both layers have an element, each atom's shift counts from the layer in which it lies. No shift between the two layers is given, since this model's interface dipole is probably far from a real stack's. Each binding energy is calculated as a difference from the same line in a gas, and put on an absolute scale by the measured F 1s at 694.23 eV in HF (as given in Huang, J. Chem. Theory Comput., 20, 7990, 2024) and O 1s at 539.9 eV in H₂O (as given in Huang, J. Chem. Theory Comput., 20, 7990, 2024). A shift uses no measured value. The valence edge of amorphous InGaZn₄O₇ is its bulk's, at the layer's middle in the clean stack, in each functional's own bands, and a crystal's includes spin–orbit coupling. Its distance from this cell's last filled level is our DFT code's, with r²SCAN's for PBEsol. A measurement from the Fermi level is higher by that level's height over the edge. An IAO charge is an atom's charge in our DFT code's intrinsic atomic orbitals, in HSE06, without the hole. Atoms keep their numbers in the clean stack. A depth counts from the plane that divides two layers, which an interface's own atoms can lie on either side of. Interface 1 is amorphous InGaZn₄O₇ under amorphous HfO₂. Interface 2 is amorphous InGaZn₄O₇ over amorphous HfO₂. Added atoms follow the last. A change is an atom's binding energy with the defect, less its own in the clean stack. Places in Å count from the defect's centre, with z across the layers.", "mean_lines_of_the_clean_stack": [{"line": "Ga 2p", "layer": "amorphous InGaZn₄O₇", "inner_atoms": 8, "of_which_a_hole_counts_in_the_mean": 3, "shift_eV": "the zero", "Ga 2p binding energy from the valence edge of amorphous InGaZn₄O₇, less that of gaseous GaCl₃ from the vacuum, eV": {"HSE06": -11.08, "r²SCAN": -10.32, "PBEsol": -10.09}, "standard_deviation_of_their_initial_state_shifts_in_PBEsol_eV": 0.18, "slope_of_the_layer's_initial_state_shifts_along_z_in_PBEsol_eV_per_nm": -0.12, "part of the line that is screening by the other layers, in the continuum model, eV": -0.01}, {"line": "O 1s", "layer": "amorphous InGaZn₄O₇", "inner_atoms": 44, "of_which_a_hole_counts_in_the_mean": 3, "shift_eV": "the zero", "O 1s binding energy from the valence edge of amorphous InGaZn₄O₇, eV": {"HSE06": 527.89, "r²SCAN": 528.72, "PBEsol": 529.04}, "standard_deviation_of_their_initial_state_shifts_in_PBEsol_eV": 0.29, "slope_of_the_layer's_initial_state_shifts_along_z_in_PBEsol_eV_per_nm": -0.12, "part of the line that is screening by the other layers, in the continuum model, eV": -0.01}, {"line": "Hf 4f", "layer": "amorphous HfO₂", "inner_atoms": 21, "of_which_a_hole_counts_in_the_mean": 3, "shift_eV": "the zero", "Hf 4f binding energy on a scale that puts the mean O 1s line of the amorphous HfO₂ at 531 eV, less that of gaseous HfF₄ from the vacuum, eV": {"HSE06": -7.97, "r²SCAN": -7.9, "PBEsol": -8.04}, "standard_deviation_of_their_initial_state_shifts_in_PBEsol_eV": 0.26, "slope_of_the_layer's_initial_state_shifts_along_z_in_PBEsol_eV_per_nm": 0.15, "part of the line that is screening by the other layers, in the continuum model, eV": 0.01}, {"line": "O 1s", "layer": "amorphous HfO₂", "inner_atoms": 39, "of_which_a_hole_counts_in_the_mean": 3, "shift_eV": "the zero", "standard_deviation_of_their_initial_state_shifts_in_PBEsol_eV": 0.27, "slope_of_the_layer's_initial_state_shifts_along_z_in_PBEsol_eV_per_nm": 0.15, "part of the line that is screening by the other layers, in the continuum model, eV": 0.01}], "the_same_atoms_in_the_clean_stack": [{"atom": "Ga6", "place": "0.5 Å into the amorphous InGaZn₄O₇ from interface 1", "bonds_angstrom": {"O131": 1.835, "O142": 1.849, "O201": 1.855, "O104": 1.891}, "iao_charge": 0.95, "Ga 2p shift, eV": {"HSE06": -0.24, "r²SCAN": -0.2, "PBEsol": -0.18}, "parts_of_PBEsol's_shift_eV": {"initial_state": -0.17, "final_state": -0.01}}, {"atom": "Hf174", "place": "0.3 Å into the amorphous HfO₂ from interface 1", "bonds_angstrom": {"O81": 2.044, "O142": 2.048, "O245": 2.07, "O190": 2.085, "O243": 2.106, "O116": 2.355}, "iao_charge": 1.5, "Hf 4f shift, eV": {"HSE06": 0.05, "r²SCAN": 0.02, "PBEsol": 0.01}, "parts_of_PBEsol's_shift_eV": {"initial_state": 0.02, "final_state": -0.01}}, {"atom": "O190", "place": "0.9 Å into the amorphous InGaZn₄O₇ from interface 1", "bonds_angstrom": {"Zn32": 2.064, "Hf174": 2.085, "In14": 2.182, "Zn36": 2.25}, "iao_charge": -1.03, "O 1s shift, eV": {"HSE06": -1.05, "r²SCAN": -1.03, "PBEsol": -0.96}, "parts_of_PBEsol's_shift_eV": {"initial_state": -0.94, "final_state": -0.02}}], "with_the_defect": [{"charge": "+1", "net_spin_moment_mu_B": 0, "Fermi levels at which our DFT code's HSE06 has it lowest of the charges that stayed at the defect, in eV over the valence edge of amorphous InGaZn₄O₇ where that layer comes nearest, in a gap of 2.47 eV": [0.0, 2.47], "place": "0.3 Å into the amorphous InGaZn₄O₇ from interface 1", "new_bonds_angstrom": {"Ga6–F264": 1.91, "Zn53–O190": 2.12, "Hf174–F264": 2.13}, "broken_bonds_angstrom": {"Zn32–O92": 2.56, "Zn36–O190": 2.8}, "atoms_with_a_hole": [{"atom": "F264", "which": "added", "place": "0.3 Å into the amorphous InGaZn₄O₇ from interface 1", "bonds_angstrom": {"Ga6": 1.912, "Hf174": 2.125}, "bond_angles_degrees": [145], "iao_charge": -0.51, "F 1s binding energy from the valence edge of amorphous InGaZn₄O₇, eV": {"HSE06": 683.44, "r²SCAN": 684.31, "PBEsol": 684.33}}, {"atom": "Ga6", "which": "bonded to the added F", "place": "0.4 Å into the amorphous InGaZn₄O₇ from interface 1", "bonds_angstrom": {"O131": 1.799, "O201": 1.823, "O104": 1.869, "F264": 1.912}, "iao_charge": 1.0, "Ga 2p shift, eV": {"HSE06": 0.45, "r²SCAN": 0.45, "PBEsol": 0.4}, "parts_of_PBEsol's_shift_eV": {"initial_state": 0.35, "final_state": 0.05}, "change_eV": {"HSE06": 0.69, "r²SCAN": 0.65, "PBEsol": 0.58}, "parts_of_PBEsol's_change_eV": {"initial_state": 0.52, "final_state": 0.06}}, {"atom": "Hf174", "which": "bonded to the added F", "place": "0.4 Å into the amorphous HfO₂ from interface 1", "bonds_angstrom": {"O243": 2.002, "O81": 2.032, "O245": 2.037, "O190": 2.102, "F264": 2.125, "O116": 2.292}, "iao_charge": 1.54, "Hf 4f shift, eV": {"HSE06": 0.55, "r²SCAN": 0.49, "PBEsol": 0.44}, "parts_of_PBEsol's_shift_eV": {"initial_state": 0.41, "final_state": 0.03}, "change_eV": {"HSE06": 0.5, "r²SCAN": 0.47, "PBEsol": 0.44}, "parts_of_PBEsol's_change_eV": {"initial_state": 0.39, "final_state": 0.05}}, {"atom": "O190", "which": "2.7 Å from the defect's centre", "place": "1.0 Å into the amorphous InGaZn₄O₇ from interface 1", "bonds_angstrom": {"Zn32": 2.018, "Hf174": 2.102, "Zn53": 2.115, "In14": 2.338}, "iao_charge": -1.07, "O 1s shift, eV": {"HSE06": -0.56, "r²SCAN": -0.56, "PBEsol": -0.53}, "parts_of_PBEsol's_shift_eV": {"initial_state": -0.46, "final_state": -0.07}, "change_eV": {"HSE06": 0.49, "r²SCAN": 0.47, "PBEsol": 0.43}, "parts_of_PBEsol's_change_eV": {"initial_state": 0.47, "final_state": -0.04}}], "near_atoms_angstrom": {"F264": [0.0, 0.0, 0.0], "Ga6": [1.81, 0.61, -0.1], "Hf174": [-1.95, 0.48, 0.69], "Zn53": [-0.69, -2.21, -1.18], "O190": [-2.4, -1.09, -0.64], "O116": [-1.6, 2.12, -0.87], "O201": [1.43, 2.34, -0.53], "O254": [0.77, -1.26, 2.41], "O104": [2.31, -0.21, -1.7], "O131": [2.72, -0.23, 1.21], "O81": [-2.01, -1.03, 2.05], "O217": [0.33, -3.14, 0.21], "O238": [1.44, 1.94, 2.15], "Zn46": [-0.28, 3.25, -0.05], "O245": [-1.65, 2.02, 1.98], "Zn33": [-1.23, 1.49, -2.72], "Hf162": [1.96, -2.49, 1.32]}, "PBEsol's initial-state changes of the near atoms' lines, with no hole, eV": {"Ga6 2p": 0.52, "Hf174 4f": 0.39, "Zn53 2p": 0.11, "O190 1s": 0.47, "O116 1s": 0.27, "O201 1s": 0.17, "O254 1s": 0.17, "O104 1s": 0.23, "O131 1s": 0.29, "O81 1s": 0.17, "O217 1s": 0.16, "O238 1s": 0.12, "Zn46 2p": 0.2, "O245 1s": 0.24, "Zn33 2p": 0.23, "Hf162 4f": 0.21}}], "agreement_of_the_functionals_on_the_changes": {"margin": 0.1, "all methods": {"on_each_atom's_sign": {"agree": 3, "disagree": 0}, "on_each_pair's_order": {"agree": 2, "disagree": 0, "too_close_to_tell": 1}}, "r²SCAN against HSE06": {"on_each_atom's_sign": {"agree": 3, "disagree": 0}, "on_each_pair's_order": {"agree": 2, "disagree": 0, "too_close_to_tell": 1}, "mean_difference": -0.03, "mean_absolute_difference_as_percent_of_the_mean_size": 5.4, "mean_absolute_difference_in_changes_between_atoms_as_percent_of_their_mean_size": 10.0}, "PBEsol against HSE06": {"on_each_atom's_sign": {"agree": 3, "disagree": 0}, "on_each_pair's_order": {"agree": 2, "disagree": 0, "too_close_to_tell": 1}, "mean_difference": -0.0767, "mean_absolute_difference_as_percent_of_the_mean_size": 13.7, "mean_absolute_difference_in_changes_between_atoms_as_percent_of_their_mean_size": 25.0}}, "median minutes for one hole on 32 CPUs, with each functional starting from the last one's orbitals": {"PBEsol": 7.7, "r²SCAN": 6.8, "HSE06": 69.5}, "run_times": ["single points of the ground state in VASP, in PBEsol, then r²SCAN, then HSE06, 2 runs (263 atoms): 6,509 to 6,777 s each on 32 vCPUs (AMD EPYC, Intel Xeon).", "single points with a core hole in VASP, in PBEsol, then r²SCAN, then HSE06, 19 runs (263 atoms): 3,992 to 9,467 s each on 32 vCPUs (AMD EPYC, Intel Xeon)."]}